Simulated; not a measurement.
{"formula": "Y2Cl3", "space_group": "C2/m", "property": "lattice thermal conductivity", "of": {"temperature_K": 600}, "method": {"name": "the phonons' Boltzmann equation with three-phonon, four-phonon and isotope scattering, and wave-like tunnelling between branches, on forces from r²SCAN+rVV10", "program": "The DFT code, phono3py 4.13 and FourPhonon 1.3, with our own scripts for the force constants", "known_error": "In our test of r²SCAN near 300 K on 44 crystals that are bonded in three dimensions, it lay typically 13% above single crystals' measured values and 50% above polycrystals', and one in ten was off by a factor of 2."}, "notes": ["The conductivity is a mean over directions, for the perfect lattice as it is at 0 K, whether or not that survives to this temperature.", "The force constants were fitted to the forces in 142 randomly displaced supercells, with Born charges found by perturbation theory with r²SCAN.", "The strongest bonds set the cubic forces' share, which says little of a loosely held atom.", "The carriers' medians are weighted by the heat that each mode carries, and that of the free path needn't be the product of the other two. These medians follow whichever modes still carry the heat, so more scattering can raise them.", "The carriers' speed along a direction is only its part that way, and the figures that name no direction are of the mean.", "Branches are counted from the lowest at each wavevector.", "The phonons' mesh has 1,050 wavevectors, and a listed mode's share of the heat is that of all its equivalent wavevectors together. The modes nearest Γ also stand for the longer waves that the mesh misses, so their shares, and those of the lowest frequencies, depend on the mesh.", "Tunnelling between branches is in the conductivity, and is left out of the shares of the heat and of the medians.", "An element's sites are numbered in the order in which the structure lists them.", "Wavevectors q are in the reciprocal axes of the conventional cell."], "caution": "The crystal's structure or ground state is in some doubt; see the notes after the results.", "structure": {"cell": {"a": 15.031, "b": 3.829, "c": 10.038, "beta": 117.7}, "sites": [["Y", "4i", 0.0894, 0, 0.4481], ["Y", "4i", 0.3629, 0, 0.2067], ["Cl", "4i", 0.1581, 0, 0.0111], ["Cl", "4i", 0.2701, 0, 0.3824], ["Cl", "4i", 0.4508, 0, 0.7684]], "relaxed_in": "r²SCAN+rVV10", "starting_structure": "a calculated one from the Materials Project"}, "values": {"conductivity_W_per_m_K": 2.0, "conductivity_by_axis_W_per_m_K": {"a": 1.2, "b": 3.0, "c": 1.3}, "principal_conductivities_W_per_m_K": [0.92, 2.1, 3.0], "isotopically_pure_conductivity_W_per_m_K": 2.0, "conductivity_in_100_nm_grains_W_per_m_K": 1.6, "conductivity_by_axis_within_one_100_nm_grain_W_per_m_K": {"a": 0.93, "b": 2.5, "c": 1.1}, "frequency_below_which_heat_is_carried_in_100_nm_grains_cm-1": {"50%": 69, "90%": 129}, "percent_of_heat_by_the_lowest_three_branches_in_100_nm_grains": 60, "lattice_thermal_diffusivity_mm2_per_s": 1.2, "isochoric_heat_capacity_MJ_per_m3_K": 1.6, "heat_carriers": {"median_free_path_nm": 11, "median_speed_km_per_s": 2.2, "median_lifetime_ps": 4.7, "percent_of_heat_capacity_that_carries_half_the_heat": 2.0}, "heat_carriers_along_the_best_direction": {"median_speed_km_per_s": 1.9, "median_lifetime_ps": 4.2, "percent_of_heat_capacity_that_carries_half_the_heat": 1.8}, "heat_carriers_along_the_worst_direction": {"median_speed_km_per_s": 1.5, "median_lifetime_ps": 7.1, "percent_of_heat_capacity_that_carries_half_the_heat": 0.46}, "frequency_below_which_heat_is_carried_cm-1": {"50%": 57, "90%": 125}, "percent_of_heat_by_frequency_cm-1": {"0 to 20": 9, "20 to 40": 25, "40 to 60": 17, "60 to 80": 14, "80 to 100": 12, "100 to 120": 9, "120 to 140": 7, "140 to 160": 1, "over 160": 4}, "percent_of_heat_by_branch": {"1": 16, "2": 25, "3": 26, "4": 6, "5": 4, "6": 4, "7 to 30": 19}, "modes_that_carry_the_most_heat": [{"branch": 3, "at": "q = (0, 0, 1/7)", "equivalent_wavevectors": 2, "frequency_cm-1": 25, "speed_km_per_s": 4.8, "lifetime_ps": 38, "percent_of_heat": 2.5}, {"branch": 3, "at": "q = (0, 1/15, 0)", "equivalent_wavevectors": 2, "frequency_cm-1": 27, "speed_km_per_s": 4.5, "lifetime_ps": 28, "percent_of_heat": 2.2}, {"branch": 3, "at": "q = (1/5, 1/15, 0)", "equivalent_wavevectors": 4, "frequency_cm-1": 35, "speed_km_per_s": 4.5, "lifetime_ps": 13, "percent_of_heat": 1.5}, {"branch": 2, "at": "q = (0, 1/15, 1/7)", "equivalent_wavevectors": 4, "frequency_cm-1": 22, "speed_km_per_s": 2.8, "lifetime_ps": 34, "percent_of_heat": 1.4}, {"branch": 3, "at": "q = (1/5, 1/15, −1/7)", "equivalent_wavevectors": 4, "frequency_cm-1": 32, "speed_km_per_s": 4.2, "lifetime_ps": 14, "percent_of_heat": 1.4}, {"branch": 1, "at": "q = (1/5, 0, −1/7)", "equivalent_wavevectors": 2, "frequency_cm-1": 12, "speed_km_per_s": 2.3, "lifetime_ps": 80, "percent_of_heat": 1.2}, {"branch": 3, "at": "q = (0, 1/15, 1/7)", "equivalent_wavevectors": 4, "frequency_cm-1": 35, "speed_km_per_s": 4.3, "lifetime_ps": 11, "percent_of_heat": 1.1}, {"branch": 2, "at": "q = (0, 1/15, 0)", "equivalent_wavevectors": 2, "frequency_cm-1": 17, "speed_km_per_s": 2.9, "lifetime_ps": 35, "percent_of_heat": 1.1}], "heat_capacity_weighted_anharmonic_linewidth_percent_of_frequency": 2.7, "cubic_forces_at_classical_thermal_displacements_percent_of_harmonic": 28, "four_phonon_percent_of_heat_carrying_phonons_scattering": 12, "tunnelling_percent_of_conductivity": 9}, "ground_state": {"method": "r²SCAN+rVV10", "program": "dft", "energy_above_hull_meV_per_atom": 0, "magnetic_order": "none"}, "notes_on_the_results": {"notes": ["The direction of the lowest principal value lies 27° from a.", "The conductivity would be 14% higher without four-phonon scattering, and 1% lower in the relaxation-time approximation.", "Our own correction for the longest sound waves, which phono3py's mesh samples poorly, gives 9% of the conductivity.", "The grains' walls are taken to scatter every phonon. The conductivity in grains includes 0.19 W/(m K) of tunnelling, which was calculated again with the walls' scattering added to the modes' widths. The values by axis within one grain include tunnelling.", "Tunnelling isn't calculated again for the mean values without four-phonon scattering and with one isotope of each element, but is held at 0.18 W/(m K).", "By the fitted force constants, the lowest optical mode at Γ is 88 cm⁻¹, moving the atoms mostly along b, with 66% of its kinetic energy on Y (54% on Y1 and 13% on Y2) and 34% on Cl (22% on Cl3); and the lowest mode of the waves that double the cell, at q = (0, 0, 1/2), is 31 cm⁻¹, moving the atoms mostly along b, with 64% of its kinetic energy on Y (39% on Y1 and 25% on Y2) and 36% on Cl (18% on Cl2 and 14% on Cl3). Under 40 cm⁻¹ the fit can be off by tens of cm⁻¹, and can hide a weak instability. A mode can be low because its atoms are heavy, so these shares needn't show which atom is held most loosely.", "A separate calculation of its harmonic spectrum, by frozen waves, found no imaginary mode at its own wavevectors.", "The remaining notes are on the crystal's structure and ground state.", "At its size, the gap in r²SCAN+rVV10 is typically 20 to 40% too narrow, by our tests, and can be under half the real one."]}, "run_times": {"this_property": ["Drawing of randomly displaced supercells: 2 s on 4 vCPUs (AMD EPYC).", "r²SCAN+rVV10 single point, 146 runs: from 7 s (30 atoms, 10 k-points) to 30 s (50 atoms, 18 k-points) on 16 vCPUs, summing to 33 min.", "r²SCAN DFPT permittivity and Born charges with their ground state (10 atoms, 96 k-points, further k-points of its own for the field's response): 16 s on 16 vCPUs (AMD EPYC).", "phono3py and FourPhonon, phonon Boltzmann transport with three-phonon scattering and randomly sampled four-phonon processes, after a fit of force constants to given forces (10 atoms, 1,050 three-phonon q-points): 7.9 min on 16 vCPUs (AMD EPYC).", "Together these used 11 vCPU-hours."]}}